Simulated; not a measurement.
{"formula": "Sc4Cu3Ga", "space_group": "R-3m", "property": "orbital make-up of the electronic states", "method": {"name": "r²SCAN, with Löwdin's projections of the states", "program": "our DFT code", "known_error": "In our tests on 61 crystals, our DFT code and VASP agreed within 0.05 eV on a centre and 1 point on a share nine times in ten, but another choice of orbitals often changes a share by 10 to 60% of itself, and typically moves a centre by 0.1 eV, or by 0.3 for an early metal's d and 0.7 for a metal's p."}, "notes": ["Our DFT code projects the states on free atoms' orbitals, made orthogonal by Löwdin's method, and our own script averages over energy, so counts and shares are approximate.", "A shell's centre is the mean energy of the middle 80% of its filled states, over all its element's atoms, and its marks are the means around their 10% and 90% points. Its count includes its share of the bonds, so a formally empty shell has one too.", "Energies are from the Fermi level, and states are counted down to −12 eV, or −17 for Sc 3d, Ga 4s and Ga 4p. A shell may have gaps between its marks, so its centre is a mean and needn't be a level. Weight in a distant band can pull a mark far out, and the centre too.", "Densities of states are of both spins, and are converged to about 5%, except beside narrow peaks and in dips. Those at the Fermi level are averaged over about 0.1 eV, so beside a steep edge they take in its tail.", "The rest of the states lies in shells that aren't named, such as most elements' outer s, or in no orbital, as between the atoms. Most metals' empty p shells aren't projected on, so their neighbours' counts and shares take in part of that weight.", "The d shell of Sc is wide enough to take in part of the neighbours' states, so its weight in the filled states and at the Fermi level can be too high."], "structure": {"cell": {"a": 4.616, "c": 22.637}, "sites": [["Sc", "6c", 0, 0, 0.1223], ["Sc", "6c", 0, 0, 0.3726], ["Cu", "3a", 0, 0, 0], ["Cu", "6c", 0, 0, 0.2486], ["Ga", "3b", 0, 0, 0.5]], "relaxed_in": "r²SCAN", "starting_structure": "a calculated one from the Alexandria database"}, "values": {"filled_shells": {"Sc 3d": {"electrons_per_atom": 1.9, "centre_eV": -1.92, "lower_mark_eV": -4.3, "upper_mark_eV": -0.2}, "Cu 3d": {"electrons_per_atom": 9.7, "centre_eV": -3.33, "lower_mark_eV": -3.8, "upper_mark_eV": -2.8}, "Ga 4s": {"electrons_per_atom": 1.3, "centre_eV": -6.64, "lower_mark_eV": -7.9, "upper_mark_eV": -3.2}, "Ga 4p": {"electrons_per_atom": 2.9, "centre_eV": -2.28, "lower_mark_eV": -4.7, "upper_mark_eV": -0.7}}, "states_at_the_fermi_level_per_eV_per_atom": 0.68, "mean_states_per_eV_per_atom_in_ranges_from_the_fermi_level": {"−1.5 to 0 eV": 0.6, "−0.3 to 0 eV": 0.67, "0 to 0.3 eV": 0.71, "0 to 1.5 eV": 0.86}, "shares_at_the_fermi_level_percent": {"Sc 3d": 63, "Ga 4p": 8, "Cu 3d": 7, "the rest": 22}, "states_at_the_fermi_level_per_eV_per_atom_of_its_element": {"Sc 3d": 0.86, "Cu 3d": 0.13, "Ga 4s": 0.017, "Ga 4p": 0.41}}, "ground_state": {"method": "r²SCAN", "program": "our DFT code", "energy_above_hull_meV_per_atom": 6, "magnetic_order": "none"}, "notes_on_the_results": {"notes": ["Within 1.5 eV of the Fermi level the density of states, per eV and atom and averaged over about 0.1 eV, is highest (1.48) at +0.55 eV. It stays above half of that from +0.23 to +0.72 eV. Within 1.5 eV of the Fermi level it is lowest (0.18) at +0.90 eV."]}, "run_times": {"this_property": ["Our DFT code, r²SCAN single point with density of states (8 atoms, 9×9×9 k-mesh, 17×17×17 k-mesh for the density of states): 37 s on 16 vCPUs (AMD EPYC)."]}}